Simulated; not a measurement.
{"formula": "NiPt6Cu", "space_group": "P4/mmm", "property": "electric field gradients and quadrupole couplings", "method": {"name": "r²SCAN", "program": "our DFT code", "known_error": "These runs use our DFT code's usual PAW data, as the ground state did."}, "notes": ["The gradients are for atoms at rest. Vzz is the tensor's principal value of largest size. A coupling is the size of eQVzz/h, for the isotope's tabulated quadrupole moment Q (Stone, IAEA, INDC(NDS)-0833, 2021). A site's number counts its element's sites in the structure's order.", "Spin–orbit coupling is left out, which can move the gradients at and beside Pt. In our tests it moved some heavy elements' by next to nothing, and Bi's in Bi₂Se₃ by over half.", "The gradients are those of the magnetic state, whose order, uneven filling of the orbitals or slight distortion can give a site a gradient or an asymmetry that the structure's symmetry forbids. Where it makes a site's atoms differ, the largest is given. An NQR line leaves out the hyperfine field of that order, which would split it.", "The remaining notes are on the crystal's structure and ground state.", "r²SCAN can give a metal moments that are too large, or that the real one lacks, and can choose the wrong order."], "caution": "Some of these results are doubtful; see the notes after them.", "structure": {"cell": {"a": 3.865, "c": 7.697}, "sites": [["Ni", "1a", 0, 0, 0], ["Pt", "1c", 0.5, 0.5, 0], ["Pt", "1d", 0.5, 0.5, 0.5], ["Pt", "4i", 0, 0.5, 0.248], ["Cu", "1b", 0, 0, 0.5]], "relaxed_in": "r²SCAN", "starting_structure": "a calculated one from the Alexandria database"}, "values": {"sites": {"Ni": {"Vzz_1e21_V_per_m2": 6.44, "asymmetry": 0.0, "isotope": "61Ni", "quadrupole_coupling_size_MHz": 25.2, "highest_NQR_line_MHz": 12.6}, "Pt1": {"Vzz_1e21_V_per_m2": -2.85, "asymmetry": 0.0, "Vzz_axis": "along c"}, "Pt2": {"Vzz_1e21_V_per_m2": -2.57, "asymmetry": 0.0, "Vzz_axis": "along c"}, "Pt3": {"Vzz_1e21_V_per_m2": -3.63, "asymmetry": 0.35, "Vzz_axis": "at right angles to c"}, "Cu": {"Vzz_1e21_V_per_m2": null}}}, "ground_state": {"method": "r²SCAN", "program": "our DFT code", "energy_above_hull_meV_per_atom": 8, "magnetic_order": "antiferromagnetic"}, "notes_on_the_results": {"notes": ["In 10²¹ V/m², Vzz comes out as +0.24 (asymmetry 0.00) at Cu. That isn't given as a value, since it changes much with the k-points.", "At Pt1, a coarser mesh of k-points changes the gradient by 11%.", "At Pt2, a coarser mesh of k-points changes the gradient by 12%.", "At Pt3, a coarser mesh of k-points changes the gradient by 13%.", "By Löwdin's projections in our DFT code, Pt1's d orbitals hold 8.97 electrons, and dxy + dx²−y² − (dxz + dyz)/2 − dz² is +0.10, with z along the axis of Vzz; Pt2's d orbitals hold 9.00 electrons, and dxy + dx²−y² − (dxz + dyz)/2 − dz² is +0.11, with z along the axis of Vzz; Pt3's d orbitals hold 8.98 electrons, and dxy + dx²−y² − (dxz + dyz)/2 − dz² is +0.10, with z along the axis of Vzz. These counts move charge from anions to cations, so they compare only between sites with like neighbours, and to about 0.03 electron. A positive imbalance makes Vzz more positive, but uneven p orbitals, which aren't counted, often outweigh it.", "The gradient at Pt1, Pt2 and Pt3 is what is left of large parts that cancel.", "The gradient at Ni is less sure than the known error says. In our repeats of gradients over 0.3 × 10²¹ V/m² that passed our other checks, our DFT code's and VASP's sizes differed by over a quarter at 17 of 48 sites of Ni, against 4% of the sites of most other elements.", "At Ni, a coarser mesh of k-points may change the gradient by up to a quarter, or by 0.04 × 10²¹ V/m² where it is small.", "We haven't compared a gradient at Pt1, Pt2 and Pt3 with measurement, so the known error doesn't cover it."]}, "run_times": {"this_property": ["Our DFT code, r²SCAN single point with electric field gradients (16 atoms, 864 k-points, spin-polarised): 53 s on 16 vCPUs (Intel Xeon).", "Our DFT code, r²SCAN single point with electric field gradients on a coarser k-mesh as a check (16 atoms, 392 k-points, spin-polarised): 4.5 min on 4 vCPUs (Intel Xeon).", "Our DFT code, r²SCAN single point (16 atoms, 392 k-points, spin-polarised): 29 s on 16 vCPUs (AMD EPYC).", "Together these used 40 vCPU-minutes."]}}